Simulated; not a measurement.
{"formula": "Ag2BeSnSe4", "space_group": "I-42m", "property": "point defect", "of": {"defect": "Be vacancy"}, "method": {"name": "r²SCAN+rVV10 supercell at one k-point, searched from several starting structures in PBEsol, corrected for its size, and set against HSE06's band edges", "program": "VASP 6.6.1, with our DFT code for the band edges and the permittivity, and pydefect 0.10.1 for the correction"}, "notes": ["The remaining notes are on the crystal's structure and ground state.", "The ground state's two gaps alone don't show whether spin–orbit coupling has inverted the bands.", "r²SCAN+rVV10 puts Cu's and Ag's filled d levels too high, so such a compound's gap is typically 0.6 to 1.1 eV too narrow, and can close."], "caution": "Some of these results are doubtful; see the notes after them.", "structure": {"cell": {"a": 5.52, "c": 12.643}, "sites": [["Ag", "4d", 0, 0.5, 0.25], ["Be", "2a", 0, 0, 0], ["Sn", "2b", 0, 0, 0.5], ["Se", "8i", 0.2254, 0.2254, 0.1116]], "relaxed_in": "r²SCAN+rVV10", "starting_structure": "a calculated one, made by putting other elements into a structure from the Materials Project or the Crystallography Open Database and relaxing it with the learned potential PET-OMat"}, "values": {"host_band_gap_eV": 0.72, "stable_charges": [0, -1, -2], "transition_levels": [{"charges": "0/-1", "above_valence_band_eV": 0.13, "below_conduction_band_eV": 0.59, "kind": "probably a shallow acceptor"}, {"charges": "-1/-2", "above_valence_band_eV": 0.47, "below_conduction_band_eV": 0.25}], "formation_energy_with_fermi_level_at_valence_band_top_eV": {"0": 1.01, "-1": 1.14, "-2": 1.61}, "formation_energy_with_fermi_level_in_mid_gap_eV": 0.78, "growth_for_these_energies": {"favours_the_defect": "most", "chemical_potentials_from_elements_at_0_K_eV": {"Be": -1.84}, "in_equilibrium_with": ["the phases into which the crystal would decompose, in its place", "solid BeSe from the Materials Project", "solid SnSe₂ from the Materials Project", "solid Ag₈SnSe₆ from the Materials Project", "solid AgSe₂ (structure by analogy)"]}, "opposite_growth": {"chemical_potentials_from_elements_at_0_K_eV": {"Be": -1.7}, "in_equilibrium_with": ["the phases into which the crystal would decompose, in its place", "solid BeSe from the Materials Project", "solid SnSe₂ from the Materials Project", "solid Ag₈SnSe₆ from the Materials Project", "solid AgSnSe₂ from the Materials Project"], "adds_to_formation_energy_eV": 0.14}, "unpaired_electrons": {"0": 0, "-1": 1, "-2": 0}}, "ground_state": {"method": "r²SCAN+rVV10", "program": "our DFT code", "energy_above_hull_meV_per_atom": 54, "magnetic_order": "none"}, "notes_on_the_results": {"notes": ["Charges from +2 to −2 were calculated, in a supercell of 48 atoms whose images lie 10.8 Å apart. There, at one mean-value k-point, away from Γ, VASP relaxed 24 defect structures with PBEsol, and then, with r²SCAN+rVV10, the best at each charge that the defect held. A relaxation stops, often at its first step in the second functional, once it is predicted to gain under 4 meV more in the first or 8 meV in the second, and that gain is counted. One that runs out of steps may have up to 50 meV left. The size correction (after Kumagai and Oba) uses a static permittivity of 9.5 to 12.0 by axis, from our DFT code's perturbation theory with r²SCAN. That functional gives this crystal a direct gap of only 0.19 eV, so the permittivity is a rough one, from a coarse k-mesh that avoids the points of high symmetry.", "Aligned by the mean electrostatic potential, HSE06's valence-band top lies 0.35 eV below r²SCAN+rVV10's, and its conduction-band bottom 0.22 eV above r²SCAN+rVV10's, whose gap is 0.15 eV with the supercell's settings. These values leave out spin–orbit coupling, which narrows the ground state's gap by 0.06 eV. Unless it is said below, a deep level stays put while those edges move, so its depth changes by that edge's shift.", "At a charge of 0 and −1 the hole has a wide orbital made of the band's own states, so that hole's energy is counted from the valence-band top, and moves with it from r²SCAN to HSE06.", "At a charge of −2, its 4 nearest Se (at first 2.26 Å away) move about 0.05 Å inwards. At a charge of −1, with one unpaired electron, its 4 nearest Se (at first 2.26 Å away) move about 0.05 Å inwards. At a charge of 0, its 4 nearest Se (at first 2.26 Å away) move about 0.05 Å inwards.", "These energies put the crystal 54 meV per atom above its competing phases of other formulas, so it is taken as level with them, which narrows the chemical potentials' range or fixes them.", "The following capture's numbers are only for information, and aren't settled, since a carrier has a wide orbital, which so small a cell confines. At a charge of −2 the defect can capture a hole from the valence-band top, which frees 0.47 eV. The atoms then move, by 1.3 amu^½ Å in mass-weighted distance, and give 0.06 eV to phonons, so the emission peaks at 0.41 eV. Of that relaxation, 0.04 eV is the correction for the cell's size, mostly for the ions' polarisation beyond it. The motion and its forces are only those within the cell. They relax too little within the cell for the phonons' energy to be told from noise, but by a classical estimate the band is 0.14 eV wide at half its height at 300 K. As it came, that energy is 19 meV, for a Huang–Rhys factor of 3.4, which is only for information. The two states' parabolas cross 0.64 eV up, which is the classical barrier to capture without light. Any error in HSE06's gap passes into these energies.", "At a charge of 0 or above, the vacancy's holes can bond the anions around it in many ways. So further starting structures brought those anions together, or moved one towards the empty site. The most promising new structures, if any, were also relaxed in r²SCAN+rVV10, and count where it finds them clearly lower. A still lower one isn't ruled out. That near the conduction-band bottom, and at so high a charge, (−1/−2) may not lie in the gap at all, given the error of the correction for the cell's size. Not every starting structure settled in the search for a distortion that traps a hole at a charge of −2, so a lower state at a charge of −1 may have been missed.", "No growth is in equilibrium with so unstable a crystal. Its own atoms' chemical potentials are on average 0.05 eV higher than those that are used, and one element's may be many times that, which would shift the formation energies, but not the levels.", "The level (0/−1) is probably shallow, since nearly all of its depth is the correction for the cell's size."], "on_the_method": {"known_error": "This sort of defect wasn't checked systematically, but donors' levels deeper than 0.1 eV were 0.4 eV from measured ones on average, and anion vacancies' 0.6 eV; formation energies were 0.5 eV off for Schottky and Frenkel pairs, nearly all in halides, and a like calculation of neutral oxygen vacancies was 0.8 eV off."}}, "run_times": {"this_property": ["Our DFT code, r²SCAN single point, 2 runs (8 atoms): 7 s (75 k-points) and 14 s (200 k-points) on 4 vCPUs (AMD EPYC).", "Our DFT code, r²SCAN single point with band energies, 3 runs (8 atoms, 147 k-points): from 9 s (bands at 3 k-points) to 18 s (bands at 70 k-points) on 4 vCPUs (AMD EPYC), summing to 37 s.", "Our DFT code, HSE06 single point with band energies, 2 runs (8 atoms, 75 k-points): 51 s (bands at 1 k-point) and 80 s (bands at 3 k-points) on 16 vCPUs (AMD EPYC).", "Our DFT code, HSE06 single point (8 atoms, 75 k-points): 19 s on 16 vCPUs (AMD EPYC).", "Our DFT code, r²SCAN single point with band energies (8 atoms, 147 k-points, bands at 4 k-points): 10 s on 4 vCPUs (Intel Xeon 6975P-C).", "Our DFT code, r²SCAN DFPT permittivity and Born charges with their ground state (8 atoms, 75 k-points): 32 min on 4 vCPUs (Intel Xeon Platinum 8124M).", "Our DFT code, r²SCAN DFPT Γ-point phonons with their ground state (8 atoms, 75 k-points): 54 min on 4 vCPUs (Intel Xeon 6975P-C).", "pydefect, finite-size charge corrections, 21 runs: 2 to 3 s each on 4 vCPUs (AMD EPYC), summing to 58 s.", "Its runs, timed or not, include those on the perfect crystal, and any on an element, but not those behind its hull of competing phases."]}}